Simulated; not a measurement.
{"formula": "NaPb2GaI6", "space_group": "R3", "property": "Bader charges", "method": {"name": "r²SCAN+rVV10, with Bader's analysis of the density", "program": "our DFT code", "known_error": "In our tests on over 100 crystals, our DFT code's and VASP's mean charges of an element differed by 0.01 e in the median, and by about 0.3 e at most, in perchlorates, where our DFT code's match a calculation with all the electrons."}, "notes": ["A Bader charge is not an oxidation state: in a salt it's usually smaller, and in an alloy it also counts how the atoms share the space.", "Our own script averages the atoms' charges, and gives any maximum of the density on a bond between two like atoms of a non-metal or metalloid to those atoms.", "The values leave out spin–orbit coupling.", "The remaining notes are on the crystal's structure and ground state.", "Without spin–orbit coupling, the gap in r²SCAN+rVV10 of a halide of Tl or Pb is typically about 10% too narrow.", "With spin–orbit coupling a gap in r²SCAN+rVV10 is usually too narrow, so it needn't be nearer the real one than the gap without."], "structure": {"cell": {"a": 7.955, "c": 22.264}, "sites": [["Na", "3a", 0, 0, 0], ["Pb", "3a", 0, 0, 0.1838], ["Pb", "3a", 0, 0, 0.6821], ["Ga", "3a", 0, 0, 0.4989], ["I", "9b", 0.0085, 0.347, 0.259], ["I", "9b", 0.0177, 0.6665, 0.7572]], "relaxed_in": "r²SCAN+rVV10", "starting_structure": "a calculated one from the Alexandria database"}, "values": {"mean_charges_e": {"Na": 0.86, "Pb": 1.03, "Ga": 0.57, "I": -0.58}, "mean_basin_volumes_Å3": {"Na": 10.1, "Pb": 27.1, "Ga": 24.2, "I": 52.0}}, "ground_state": {"method": "r²SCAN+rVV10", "program": "our DFT code", "energy_above_hull_meV_per_atom": 64, "magnetic_order": "none"}, "run_times": {"this_property": ["Our DFT code, r²SCAN+rVV10 single point with Bader charges (10 atoms, 100 k-points): 2.2 min on 4 vCPUs (Intel Xeon)."]}}